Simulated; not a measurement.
{"formula": "CH3NH3AsO2·H2O", "space_group": "P2_1", "property": "Seebeck coefficient against doping and temperature", "of": {"carriers": "holes"}, "method": {"name": "Boltzmann equation at a constant relaxation time, on r²SCAN's bands with spin–orbit coupling and without rVV10", "program": "The DFT code and BoltzTraP2 26.3.1", "known_error": "In our only tests with gaps over 1 eV in r²SCAN, on three oxides and TiCoSb, whose gaps reach 2.2 eV, it fell short of all 14 measured coefficients, typically by a third. Our checks add no k-points between the lines that a note describes, so a value can occasionally be off by several times what they show, above all where many bands cross near an edge, as in a supercell."}, "notes": ["Each mass is that of one parabolic band with as many holes and the same conductivity or Seebeck coefficient.", "While one sign of carrier conducts, the coefficient depends on how the relaxation time changes with energy, and not on its length. The second set of values has scattering in proportion to the density of states, which in doped crystals missed measurements by more, nearly always falling short, and sometimes had the wrong sign.", "The highest power factor is sought among the dopings of 10¹⁷ to 10²¹ per cm³ that give the coefficient the carriers' own sign, and leave the Fermi level within 0.5 eV of the gap.", "Doping only moves the Fermi level in the static crystal's bands, which is crude at 10²¹ per cm³. Phonon drag and polarons are left out, and whether the crystal can be so doped or so heated isn't calculated.", "The remaining notes are on the crystal's structure and ground state.", "The gap in r²SCAN+rVV10 is typically 20 to 30% too narrow, by our tests."], "caution": "Some of these results are doubtful; see the notes after them.", "structure": {"cell": {"a": 5.411, "b": 4.652, "c": 10.226, "beta": 94.47}, "sites": [["C", "2a", 0.0411, 0, 0.1603], ["H", "2a", 0.1102, 1.0002, 0.3623], ["H", "2a", 0.1212, 0.4986, 0.9097], ["H", "2a", 0.149, 0.1939, 0.1462], ["H", "2a", 0.1491, 0.6806, 0.6899], ["H", "2a", 0.1453, 0.3096, 0.6904], ["H", "2a", 0.1549, 0.8116, 0.145], ["H", "2a", 0.4206, 0.0025, 0.85], ["H", "2a", 0.4989, 0.8283, 0.9804], ["As", "2a", 0.4371, 0.4883, 0.395], ["O", "2a", 0.3004, 0.9944, 0.6877], ["O", "2a", 0.4349, 0.1094, 0.4431], ["O", "2a", 0.4859, 0.5156, 0.0635], ["N", "2a", 0.0415, 0.4964, 0.7048]], "relaxed_in": "r²SCAN+rVV10", "starting_structure": "a measured one from the Crystallography Open Database"}, "values": {"net_doping_per_cm3": [1e+18, 1e+19, 1e+20, 1e+21], "seebeck_coefficient_microvolt_per_K": {"300 K": [592, 394, 196, 35], "600 K": [650, 452, 254, 68], "900 K": [684, 485, 287, 94]}, "seebeck_coefficient_with_scattering_by_density_of_states_microvolt_per_K": {"300 K": [584, 386, 187, 20], "600 K": [635, 437, 238, 43], "900 K": [663, 464, 265, 64]}, "seebeck_coefficient_by_axis_microvolt_per_K": {"best conducting": {"300 K": [591, 393, 195, 37], "600 K": [649, 450, 252, 73], "900 K": [688, 490, 292, 102]}, "second": {"300 K": [592, 394, 197, 34], "600 K": [652, 454, 256, 63], "900 K": [680, 481, 283, 86]}, "third": {"300 K": [592, 394, 204, 66], "600 K": [685, 487, 292, 122], "900 K": [734, 536, 339, 148]}}, "conductivity_over_relaxation_time_1e18_per_ohm_m_s": {"300 K": [0.014, 0.14, 1.4, 11], "600 K": [0.012, 0.12, 1.2, 9.8], "900 K": [0.011, 0.11, 1.1, 8.6]}, "conductivity_over_relaxation_time_by_axis_1e18_per_ohm_m_s": {"best conducting": {"300 K": [0.021, 0.21, 2.1, 16], "600 K": [0.019, 0.19, 1.8, 15], "900 K": [0.017, 0.16, 1.6, 13]}, "second": {"300 K": [0.021, 0.21, 2.0, 16], "600 K": [0.019, 0.19, 1.8, 14], "900 K": [0.016, 0.16, 1.6, 12]}, "third": {"300 K": [1.8e-05, 0.00018, 0.0017, 0.02], "600 K": [1.8e-05, 0.00018, 0.0019, 0.022], "900 K": [2e-05, 0.0002, 0.002, 0.022]}}, "fermi_level_below_the_valence_band_top_eV": {"300 K": [-0.13, -0.07, 0.0, 0.17], "600 K": [-0.29, -0.17, -0.05, 0.16], "900 K": [-0.48, -0.3, -0.11, 0.14]}, "conductivity_mass_in_electron_masses": {"300 K": [2.0, 2.0, 2.1, 2.6], "600 K": [2.3, 2.3, 2.3, 2.9], "900 K": [2.6, 2.6, 2.6, 3.3]}, "seebeck_mass_in_electron_masses": {"300 K": [2.1, 2.1, 2.0, 1.2], "600 K": [1.7, 1.7, 1.6, 1.2], "900 K": [1.5, 1.5, 1.4, 1.1]}, "highest_power_factor_over_relaxation_time_1e10_W_per_m_K2_s": {"300 K": 5.3, "600 K": 9.2, "900 K": 11}, "doping_at_that_power_factor_per_cm3": {"300 K": 1e+20, "600 K": 2e+20, "900 K": 3e+20}, "seebeck_coefficient_at_that_power_factor_microvolt_per_K": {"300 K": 170, "600 K": 179, "900 K": 182}, "gap_of_these_bands_eV": 4.26}, "ground_state": {"method": "r²SCAN+rVV10", "program": "dft", "energy_above_hull_meV_per_atom": 66, "magnetic_order": "none"}, "notes_on_the_results": {"notes": ["The bands have a gap of 4.26 eV, against a gap of 4.28 eV without spin–orbit coupling.", "Within 0.3 eV of their top, the valence bands have maxima at the zone-boundary point k = (0.5, 0, 0) (one valley). Here k is in the reciprocal axes of the conventional cell. Valleys with a barrier of under 15 meV between them count as one. Where two bands cross, the interpolation can make the crossing look like a valley.", "The sums count the calculated bands' states within 1.2 eV of the band edges, with BoltzTraP2's limit on the Fermi function's argument (fd._FD_XMAX) set to 60. For the second set, our script finds the mean squared velocity at each energy in bins of 0.005 meV, on up to eight randomly shifted k-meshes.", "BoltzTraP2 interpolated the bands from 562 k-points that symmetry leaves distinct, and misses further points near the edges by about 1 meV. The crystal's lattice planes lie up to 10.2 Å apart, so each k-point near a band edge was put on a line of 12 across the zone, at right angles to those planes. As a check, the sums were repeated with lines of half as many, and with a Fourier series that is smoother from one line to the next, each time with other random shifts. That changes the given tables of Seebeck coefficients and conductivities by 1% or less, with a coefficient's size taken as at least 86 μV/K and at most 500.", "The values without an axis are for grains of all orientations side by side. In so low a symmetry the axes are the conductivity's principal ones, which are found anew at each doping and temperature. It can conduct under 5% as well along the third as it does at best, so the coefficient there is of little use."]}, "run_times": {"this_property": ["r²SCAN single point (28 atoms, 40 k-points): 12 s on 4 vCPUs (AMD EPYC).", "r²SCAN single point (28 atoms, 168 k-points): 11 s on 16 vCPUs (AMD EPYC).", "r²SCAN single point with band energies, 3 runs (28 atoms, 40 k-points): from 8 s (bands at 33 k-points) to 13 s (bands at 85 k-points) on 16 vCPUs (AMD EPYC), summing to 33 s.", "r²SCAN+SOC single point with band energies, 2 runs (28 atoms, 40 k-points): 35 s (bands at 52 k-points) and 2.7 min (bands at 244 k-points) on 16 vCPUs (Intel Xeon).", "r²SCAN+SOC single point with band energies, 2 runs (28 atoms, 40 k-points, bands at 156 k-points): 2.3 to 2.7 min each on 16 vCPUs (Intel Xeon).", "BoltzTraP2, band interpolation and Boltzmann transport, 3 runs (28 atoms, 12 bands): from 17 s (286 irreducible k-points) to 39 s (562 irreducible k-points) on 4 vCPUs (AMD EPYC), summing to 74 s.", "BoltzTraP2, band interpolation and search for valleys (28 atoms, 12 bands, 256 irreducible k-points): 2 s on 4 vCPUs (Intel Xeon).", "Together these used 2.5 vCPU-hours."]}}